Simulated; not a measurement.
{"formula": "CoO", "space_group": "R-3m", "property": "phonon spectrum", "method": {"name": "harmonic phonons by finite displacements in r²SCAN+U", "program": "The DFT code for the forces and phonopy 4.13 for the interpolation, with our own scripts for the force constants and sums", "known_error": "In our tests of r²SCAN on magnetic insulators, mostly with a U, the highest optical frequency at Γ, without any longitudinal shift, was typically 1% from the measured one and at worst 35% (17 crystals), and the entropy, which lacks the spins' part, up to 22% too low (4)."}, "notes": ["The force constants are from frozen waves at 13 distinct wavevectors, on a superlattice that is at least 12 Å across.", "The LO–TO splitting is from Born charges and ε∞ found by perturbation theory with PBEsol+U, on the crystal as relaxed in PBEsol+U, with a U of 3.32 eV on Co, so the longitudinal modes and the highest frequency are less sure than the rest.", "The optical frequencies at Γ are without the shift of the longitudinal modes.", "The sums over the modes are given whether or not the crystal survives to each temperature, and leave out anharmonicity, thermal expansion and the spins' part.", "An instability between the calculated wavevectors could be missed, as could a weak one to a uniform strain.", "The Debye temperature is that of a Debye spectrum with the same mean frequency, and can lie far from the usual one, which rests on the sound waves.", "The dispersion's lines are in the reciprocal axes of the conventional cell, and run from Γ up to the wave that doubles the primitive cell. A point with * is interpolated, which is least sure for the lowest branches, and can make a real mode imaginary. At ζ = 0 the longitudinal modes have their shift for that direction.", "Wavevectors q are in the reciprocal axes of the conventional cell.", "The remaining notes are on the crystal's structure and ground state.", "In our tests on oxides, the gap in r²SCAN with a U missed measured ones by 0.5 eV on average, and was about as often too wide as too narrow.", "r²SCAN+U can choose the wrong magnetic order, or give one to a crystal that really has none.", "With a U, an order of the d orbitals can distort a crystal far more than it really does."], "caution": "Some of these results are doubtful; see the notes after them.", "values": {"has_imaginary_modes": false, "highest_frequency_cm-1": 552, "optical_frequencies_at_gamma_cm-1": [306, 371, 371], "highest_longitudinal_frequency_at_gamma_cm-1": 545, "frequencies_at_zone_boundary_cm-1": {"q = (0, 1/2, 1)": [150, 174, 239, 395, 408, 457], "q = (1/2, 0, 1/2)": [163, 184, 264, 272, 317, 527], "q = (0, 0, 3/2)": [193, 193, 286, 286, 303, 534]}, "dispersion_cm-1": {"(ζ, 0, 0)": {"ζ = 0": [0, 0, 0, 306, 371, 545], "ζ = 3/8*": [142, 154, 261, 298, 330, 530], "ζ = 3/4": [176, 184, 264, 298, 392, 500], "ζ = 9/8*": [155, 167, 259, 326, 340, 528], "ζ = 3/2": [150, 174, 239, 395, 408, 457]}, "(ζ, ζ, 0)": {"ζ = 0": [0, 0, 0, 306, 371, 545], "ζ = 1/6*": [124, 128, 216, 278, 368, 534], "ζ = 1/4": [163, 179, 265, 271, 391, 501], "ζ = 1/3*": [166, 211, 255, 317, 422, 465], "ζ = 1/2": [150, 174, 239, 395, 408, 457]}, "(0, 0, ζ)": {"ζ = 0": [0, 0, 0, 371, 371, 502], "ζ = 3/8*": [63, 63, 113, 362, 362, 522], "ζ = 3/4": [120, 120, 212, 336, 336, 545], "ζ = 9/8*": [169, 169, 279, 305, 305, 542], "ζ = 3/2": [193, 193, 286, 286, 303, 534]}}, "density_of_states": {"bin_width_cm-1": 40, "percent_of_modes": [0, 1, 3, 9, 18, 7, 11, 9, 10, 11, 4, 5, 7, 4]}, "mean_frequency_cm-1": 296, "mean_frequency_by_element_cm-1": {"Co": 208, "O": 384}, "debye_temperature_of_the_mean_frequency_K": 568, "widest_gap_cm-1": 0, "zero_point_energy_meV_per_atom": 55.0, "vibrational_free_energy_meV_per_atom": {"50 K": 55, "100 K": 54, "200 K": 45, "298 K": 28, "600 K": -64, "1000 K": -243}, "vibrational_entropy_J_per_K_mol_atoms": {"50 K": 0.7, "100 K": 4.1, "200 K": 13.1, "298 K": 20.7, "600 K": 36.5, "1000 K": 48.9}, "isochoric_heat_capacity_J_per_K_mol_atoms": {"50 K": 2.2, "100 K": 8.5, "200 K": 17.2, "298 K": 20.8, "600 K": 23.8, "1000 K": 24.5}, "isochoric_specific_heat_at_298_K_J_per_g_K": 0.554, "mean_on_site_force_constant_N_per_m": {"Co": 169, "O": 148}, "rms_displacement_along_one_axis_at_298_K_Å": {"Co": 0.067, "O": 0.075}, "rms_displacement_along_one_axis_at_0_K_Å": {"Co": 0.039, "O": 0.055}, "rms_displacement_by_axis_at_298_K_Å": {"Co": {"c": 0.069, "perpendicular to c": 0.066}, "O": {"c": 0.075, "perpendicular to c": 0.075}}}, "measured": ["The measured heat capacity is 27.6 J/(K·mol of atoms), at 298 K, from a thermochemical table (quoted by the CRC Handbook of Chemistry and Physics, 2000).", "The measured standard entropy is 26.5 J/(K·mol of atoms), at 298 K, from a thermochemical table (quoted by the CRC Handbook of Chemistry and Physics, 2000).", "The measured highest infrared-active phonon that isn't an LO mode is 336 cm⁻¹, at room temperature, by infrared reflectivity, on a single crystal (Kant et al., arXiv:0809.0997, 2008).", "A measured heat capacity is at constant pressure, and so tends to lie above one at constant volume. It also includes any share of the spins and of the conduction electrons.", "A measured entropy includes any share of the spins and of the conduction electrons, and what expansion adds, which a value at a fixed volume leaves out.", "A measured frequency includes anharmonicity, which a harmonic one leaves out, and a mode that the measurement doesn't see can lie higher.", "Measured on CoO (Fm-3m): Debye temperature 513 K (298 K, from elastic constants).", "Measured on CoO (Fm-3m): heat capacity 55.23 J/(mol K), or 27.61 J/(K·mol of atoms) (298 K).", "Measured on CoO (Fm-3m): heat capacity 52.7 J/(mol K) (298 K).", "Measured on CoO (Fm-3m): heat capacity 55.27 J/(mol K), or 27.64 J/(K·mol of atoms) (298 K).", "Measured on CoO (distorted rocksalt, antiferromagnetic, Fm-3m): highest zone-centre phonon 363.1 cm⁻¹ (single crystal, 8 K, infrared reflectivity).", "Measured on CoO (rocksalt, paramagnetic, Fm-3m): highest zone-centre phonon 335.7 cm⁻¹ (single crystal, 295 K, infrared reflectivity).", "Measured on CoO (Fm-3m): highest zone-centre phonon 335.2 cm⁻¹ (295 K, infrared reflectivity).", "Measured on CoO (Fm-3m): standard entropy 53 J/(mol K), or 26.5 J/(K·mol of atoms) (298.15 K, evaluated compilation).", "Measured on CoO (Fm-3m): standard entropy 53 J/(mol K), or 26.5 J/(K·mol of atoms) (298 K).", "Measured on CoO (Fm-3m): standard entropy 53 J/(mol K) (298.15 K, evaluated compilation).", "Measured on CoO (rock-salt, Fm-3m): zone-centre LO phonon 552 cm⁻¹ (298 K, IR reflectance).", "Measured on CoO (Fm-3m): zone-centre LO phonon 546 cm⁻¹."], "structure": {"cell": {"a": 3.025, "c": 7.321}, "sites": [["Co", "3a", 0, 0, 0], ["O", "3b", 0, 0, 0.5]], "relaxed_in": "r²SCAN+U (U = 2.3 eV on Co)", "starting_structure": "a measured one from the Crystallography Open Database"}, "ground_state": {"method": "r²SCAN+U", "program": "dft", "energy_above_hull_meV_per_atom": 0, "magnetic_order": "antiferromagnetic"}, "notes_on_the_results": {"notes": ["The zone's boundary is listed only where a wave doubles the cell. The softest mode there has 90% of its kinetic energy on Co. Co moves furthest.", "The spectrum has no gap wider than 6 cm⁻¹.", "The forces are those of its calculated antiferromagnetic order at 0 K.", "Its d or f orbitals are ordered, and how its modes split depends on which of their states the search found.", "The remaining notes are on the crystal's structure and ground state.", "The crystal's structure is within 0.1 Å of space group Fm-3m.", "The crystal's relaxation began in space group Fm-3m with 2 atoms in the primitive cell, and didn't keep that symmetry.", "The lowest calculated mixture of competing phases rests on the fitted energy of Co, with which that metal's compounds are usually off by 0.1 eV for each of its atoms, and seldom by over 0.3. Alloys and other metal-rich compounds of Co are left out in r²SCAN+U, and one of them might lower the mixture."]}, "run_times": {"this_property": ["r²SCAN+U single point, 15 runs (spin-polarised): from 7 s (4 atoms, 512 k-points) to 76 s (8 atoms, 256 k-points) on 4 vCPUs (AMD EPYC), summing to 9.1 min.", "r²SCAN+U single point, 15 runs (16 atoms, 128 k-points, spin-polarised): 17 to 41 s each on 16 vCPUs (AMD EPYC), summing to 6.1 min.", "PBEsol+U single point, 5 runs (4 atoms, spin-polarised): from 5 s (256 k-points) to 11 s (1,323 k-points) on 4 vCPUs (AMD EPYC), summing to 35 s.", "PBEsol+U search for the lowest filling of the orbitals, 2 runs (4 atoms, 64 k-points, spin-polarised, light settings): 2 to 8 s each on 4 vCPUs (AMD EPYC).", "PBEsol+U relaxation (4 atoms, 256 k-points, spin-polarised, 5 steps): 11 s on 4 vCPUs (AMD EPYC).", "PBEsol+U single point with band energies, 3 runs (4 atoms, 1,323 k-points, spin-polarised): from 10 s (bands at 17 k-points) to 13 s (bands at 156 k-points) on 4 vCPUs (AMD EPYC), summing to 33 s.", "PBEsol+U DFPT permittivity and Born charges with their ground state (4 atoms, 392 k-points, further k-points of its own for the field's response, spin-polarised): 54 s on 4 vCPUs (AMD EPYC).", "phonopy, phonon spectrum and thermal properties from given force constants (2 atoms): 2 s on 4 vCPUs (AMD EPYC).", "phonopy, phonon density of states from given force constants (2 atoms): 2 s on 4 vCPUs (AMD EPYC).", "phonopy, phonon dispersion from given force constants (2 atoms): 2 s on 4 vCPUs (AMD EPYC).", "Together these used 2.4 vCPU-hours."]}}